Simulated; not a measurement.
{"formula": "Zr3PdPt2ZnAl2", "space_group": "Amm2", "property": "electric field gradients and quadrupole couplings", "method": {"name": "r²SCAN", "program": "our DFT code", "known_error": "These runs use's own PAW data, which differ from the ground state's."}, "notes": ["The gradients are for atoms at rest. Vzz is the tensor's principal value of largest size. A coupling is the size of eQVzz/h, for the isotope's tabulated quadrupole moment Q (Stone, IAEA, INDC(NDS)-0833, 2021). A site's number counts its element's sites in the structure's order.", "Spin–orbit coupling is left out, which can move the gradients at and beside Pt. In our tests it moved some heavy elements' by next to nothing, and Bi's in Bi₂Se₃ by over half.", "We haven't compared a gradient at Pt with measurement, so the known error doesn't cover it."], "caution": "Some of these results are doubtful; see the notes after them.", "structure": {"cell": {"a": 3.534, "b": 12.37, "c": 7.234}, "sites": [["Zr", "2a", 0, 0, 0], ["Zr", "4d", 0, 0.1988, 0.3834], ["Pd", "2a", 0, 0, 0.5923], ["Pt", "4e", 0.5, 0.1701, 0.0841], ["Zn", "2b", 0.5, 0, 0.3236], ["Al", "4e", 0.5, 0.1275, 0.7192]], "relaxed_in": "r²SCAN", "starting_structure": "a calculated one from the Open Quantum Materials Database"}, "values": {"sites": {"Zr1": {"Vzz_1e21_V_per_m2": 4.58, "asymmetry": 0.25, "isotope": "91Zr", "quadrupole_coupling_size_MHz": 19.5, "highest_NQR_line_MHz": 5.77}, "Zr2": {"Vzz_1e21_V_per_m2": 4.99, "asymmetry": 0.26, "isotope": "91Zr", "quadrupole_coupling_size_MHz": 21.2, "highest_NQR_line_MHz": 6.28}, "Pd": {"Vzz_1e21_V_per_m2": 7.27, "asymmetry": 0.31, "isotope": "105Pd", "quadrupole_coupling_size_MHz": 116, "highest_NQR_line_MHz": 34.2}, "Pt": {"Vzz_1e21_V_per_m2": 39.5, "asymmetry": 0.07, "Vzz_axis": "along a"}, "Zn": {"Vzz_1e21_V_per_m2": 1.89, "asymmetry": 0.8, "isotope": "67Zn", "quadrupole_coupling_size_MHz": 5.59, "highest_NQR_line_MHz": 1.53}, "Al": {"Vzz_1e21_V_per_m2": 0.76, "asymmetry": 0.62, "isotope": "27Al", "quadrupole_coupling_size_MHz": 2.69, "highest_NQR_line_MHz": 0.758}}}, "ground_state": {"method": "r²SCAN", "program": "our DFT code", "energy_above_hull_meV_per_atom": 0, "magnetic_order": "none"}, "notes_on_the_results": {"notes": ["By Löwdin's projections in our DFT code, Pt's d orbitals hold 8.89 electrons, and dxy + dx²−y² − (dxz + dyz)/2 − dz² is −0.01, with z along the axis of Vzz. These counts move charge from anions to cations, so they compare only between sites with like neighbours, and to about 0.03 electron. A positive imbalance makes Vzz more positive, but uneven p orbitals, which aren't counted, often outweigh it.", "The gradient at Pd and Pt is what is left of large parts that cancel. In our repeats of gradients over 0.3 × 10²¹ V/m² that passed our other checks, our DFT code's and VASP's sizes differed by over a quarter at 3 of 36 sites of Pd.", "At Zr1, Zr2, Pd, Zn and Al, a coarser mesh of k-points may change the gradient by up to a quarter, or by 0.04 × 10²¹ V/m² where it is small."]}, "run_times": {"this_property": ["Our DFT code, r²SCAN single point with electric field gradients (9 atoms, 2,496 k-points): 2.5 min on 4 vCPUs (Intel Xeon).", "Our DFT code, r²SCAN single point with electric field gradients on a coarser k-mesh as a check (9 atoms, 1,248 k-points): 1.8 min on 4 vCPUs (Intel Xeon).", "Our DFT code, r²SCAN single point (9 atoms, 540 k-points): 46 s on 4 vCPUs (AMD EPYC).", "Together these used 20 vCPU-minutes."]}}